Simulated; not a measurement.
{"what": "The passage of one Y atom through graphene with no defect.", "series": ["Metals through graphene with no defect (the metal changes)", "Y through openings in graphene (the opening changes)", "Y through sheets with no defect (the sheet changes)"], "method": "Plane-wave PAW DFT in our DFT code, with a smooth cutoff about 390 eV, Gaussian smearing of 0.05 eV, a dipole correction and a search for lower electronic states at each minimum and top. Structures, and every value that names no other method, are from r²SCAN+rVV10 on a shifted 2×2 k-mesh, at its own lattice constant. The values of HSE06+rVV10, rev-vdW-DF2, RPBE are single points at those structures, and not their own minima or saddles. HSE06's rVV10 has our DFT code's own fitted damping. RPBE has no dispersion. Each value under energies includes the change that r²SCAN+rVV10 gave on a shifted 4×4 k-mesh. The periodic cell is neutral, with one guest, and the sheet free-standing, with no substrate, metal film or field. Energies are static, with no zero-point or thermal terms, and with collinear spin and no spin–orbit coupling.", "search": "The learned potential PET-MAD-S 1.6 proposed the structures: it dropped the atom on up to ten spots of each face (or of one, where they're alike) and put it at 16 random places in the sheet, all within 2.3 Å of the cell's middle, and relaxed 8 ways through, of which 1 had its minima relaxed in DFT. The minima and tops given here were then relaxed in r²SCAN+rVV10, with every atom free and the cell fixed, the tops by a climbing elastic band. The atom was also dropped on any of the usual sites that those lacked in r²SCAN+rVV10 itself. The path is the lowest over all those hops, which may be joined through copies by symmetry. Hops that looked far lower than the highest weren't climbed. No path was tried on which the atom stays behind in place of one of the sheet's, so a lower route may exist.", "lab_check": "The barriers are unchecked, as we found no measured one for a metal's passage through a known opening. Against related measurements, mostly on supported sheets or bulk crystals, r²SCAN+rVV10 missed two of our marks. Taking a top under the free atom's energy plus 0.3 eV as passable, it gave 4 of 5 reported outcomes (3 of them inferred with DFT's help), but not the only one that was blocked, Au at bilayer silica. For K on graphene it gave a binding 46% (0.46 eV) stronger, and a height just over 7% lower, than those on graphite, against marks of 25% and 7%. It met our marks on 6 bond lengths in graphene's holes (1.2% off on average; 4 are EXAFS fits of N-doped carbon powders) and on adatoms' sites and magnetism (5 of 6 right, but not Co's site).", "known_errors": "The search can miss a lower path or minimum. A second one, with other random starts and twice the effort, moved 5 of 58 random cases' barriers by over 0.1 eV: one down by 0.4 eV (53%), and four up by 8 to 14%. Another learned potential led DFT to a barrier over 0.1 eV lower in 2 of 27 (by 4 to 5%), and to such a deeper minimum in 1 of 28 (by 7% of its binding). Cells about twice as large moved 10 barriers by 0.05 eV on average (1.5% of their mean, but 45% of the smallest), and their binding energies by up to 7%, though the cases that depend most on the k-mesh weren't among them. In 4 cases VASP, on the same structures, differed by up to 0.02 eV in the barrier (at most 8%) and up to 0.13 eV in the binding energy (29% of that one).", "definitions": "A minimum counts if the guest has pulled none of the sheet's atoms from its place, or else only where no other was found. A landing is the lowest such one that an atom dropped from that side relaxed into, which can lie within the sheet, or at which the proposed paths stopped at over 0.5 Å from the middle on that side, if the way from there has the same top. A barrier is the path's top over that landing, so it leaves out the energy to get away again afterwards. The binding energy is the free atom's and the empty sheet's, less that of the deepest minimum that counts, which needn't lie on the path. A height is over the sheet's middle plane, as that lies about the atom. The solid metal is hcp Y.", "empty_sheet": {"cell": "C72", "unstrained_lattice_constant_A": 2.455, "faces_are_alike": true, "widest_straight_channel_radius_to_the_nuclei_A": 1.42, "buckling_A": 0.02, "cell_moment_muB": {"r²SCAN+rVV10": 0.0, "HSE06+rVV10": 0.0, "rev-vdW-DF2": 0.0, "RPBE": 0.0}, "work_function_of_the_upper_face_eV": 4.26}, "free_atom_moment_muB": {"r²SCAN+rVV10": 1.0, "HSE06+rVV10": 1.0, "rev-vdW-DF2": 1.0, "RPBE": 1.0}, "outcome": "In r²SCAN+rVV10 the cell's moment is 3 μB at the upper landing and 1 at the top, so the barrier assumes that the spin changes freely on the way.", "energies": {"barrier_from_above_eV": {"r²SCAN+rVV10": 8.83, "HSE06+rVV10": 9.26, "rev-vdW-DF2": 8.45, "RPBE": 7.92}, "binding_energy_eV": {"r²SCAN+rVV10": 1.75, "HSE06+rVV10": 1.69, "rev-vdW-DF2": 1.7, "RPBE": 0.95}, "top_over_the_free_atom_eV": {"r²SCAN+rVV10": 7.08, "HSE06+rVV10": 7.57, "rev-vdW-DF2": 6.76, "RPBE": 6.97}, "deepest_minimum_over_the_solid_metal_eV": {"r²SCAN+rVV10": 2.59}, "top_over_the_solid_metal_eV": {"r²SCAN+rVV10": 11.42}}, "agreement": {"barrier_from_above": "The 4 functionals span 1.34 eV (15% of r²SCAN+rVV10's value), and agree on the sign.", "binding_energy": "The 4 functionals span 0.80 eV (46% of r²SCAN+rVV10's value), and agree on the sign.", "top_over_the_free_atom": "The 4 functionals span 0.81 eV (11% of r²SCAN+rVV10's value), and agree on the sign."}, "rates": {"about": "log₁₀ of the passages a second of an atom at the upper landing, by Arrhenius's law with an assumed, and not calculated, attempt frequency of 10¹³ per second. It leaves out getting away on the far side, and the atom's leaving by easier ways.", "at_100_C": {"r²SCAN+rVV10": -106.3, "HSE06+rVV10": -112.1, "rev-vdW-DF2": -101.1, "RPBE": -94.0, "spread_in_decades": 18.1}, "at_400_C": {"r²SCAN+rVV10": -53.1, "HSE06+rVV10": -56.3, "rev-vdW-DF2": -50.3, "RPBE": -46.3, "spread_in_decades": 10.0}}, "landing_from_above": {"height_A": 2.12, "nearest_neighbours_A": {"C": [2.56, 2.56, 2.56, 2.56, 2.57, 2.57]}, "guest_hirshfeld_moment_muB": 1.48, "guest_bader_charge_e": 1.02, "largest_move_of_a_sheet_atom_A": 0.04, "cell_moment_muB": {"r²SCAN+rVV10": 2.98, "HSE06+rVV10": 3.0, "rev-vdW-DF2": 2.79, "RPBE": 2.86}, "about_the_moments": "On the finer k-mesh r²SCAN+rVV10 gives the cell 2.04 μB, so these moments, and the splitting of any levels, come partly from the coarser one.", "work_function_of_the_upper_face_eV": 3.2}, "top_of_the_path": {"height_A": -0.14, "nearest_neighbours_A": {"C": [2.14, 2.14, 2.34, 2.34, 2.48, 2.49, 2.53, 2.54]}, "guest_hirshfeld_moment_muB": 0.01, "guest_bader_charge_e": 1.91, "sheet_bonds_opened": ["C–C from 1.42 to 3.80 Å", "C–C from 1.42 to 3.81 Å"], "largest_move_of_a_sheet_atom_A": 2.26, "cell_moment_muB": {"r²SCAN+rVV10": 1.0, "HSE06+rVV10": 1.0, "rev-vdW-DF2": 1.0, "RPBE": 1.0}, "work_function_of_the_upper_face_eV": 4.55, "energy_of_bending_the_sheet_alone_eV": 14.86}, "path": {"about": "From above to below, in r²SCAN+rVV10, without the finer mesh. Energies count from the landing from above, and the images' include the smearing's entropy.", "steps": [{"minimum_eV": 0.0, "height_A": 2.12, "nearest_neighbours_A": {"C": [2.56, 2.56, 2.56, 2.56, 2.57, 2.57]}}, {"hop": "climbed", "top_eV": 8.74, "images_height_A": [2.12, 2.18, 1.87, 1.36, -0.14, -1.73, -2.01, -2.12, -2.12], "images_eV": [0.0, 0.38, 6.05, 7.33, 8.74, 5.46, 0.49, 0.03, 0.0], "images_cell_moment_muB": [3.0, 3.0, 1.0, 1.0, 1.0, 1.0, 2.0, 2.0, 3.0]}, {"minimum_eV": 0.0, "height_A": -2.12, "nearest_neighbours_A": {"C": [2.56, 2.56, 2.56, 2.56, 2.57, 2.57]}}]}, "structures": {"about": "Cartesian positions in Å, from r²SCAN+rVV10, of the guest and of 24 of the sheet's atoms about its way.", "cell": [[14.728, 0.0, 0.0], [-7.364, 12.755, 0.0], [0.0, 0.0, 14.0]], "empty": ["C 0.00 1.42 0.00", "C 1.23 0.71 0.01", "C -1.23 3.54 0.00", "C 0.00 2.83 0.00", "C 2.45 -2.83 0.00", "C 1.23 -0.71 0.01", "C 2.45 -1.42 0.01", "C 2.45 1.42 0.01", "C 3.68 0.71 0.01", "C 1.23 3.54 0.00", "C 2.45 2.83 0.01", "C 3.68 -0.71 0.01", "C -3.68 0.71 0.00", "C -2.45 -2.83 0.00", "C -1.23 -3.54 0.00", "C -3.68 -0.71 0.00", "C -2.45 -1.42 0.00", "C -2.45 1.42 0.00", "C -1.23 0.71 0.00", "C -2.45 2.83 -0.01", "C 0.00 -2.83 0.01", "C 1.23 -3.54 0.00", "C -1.23 -0.71 0.00", "C 0.00 -1.42 0.01"], "landing_from_above": ["Y 0.00 0.00 2.11", "C 0.00 1.43 -0.02", "C 1.24 0.71 -0.03", "C -1.23 3.55 0.00", "C 0.00 2.85 0.00", "C 2.46 -2.84 0.00", "C 1.24 -0.71 -0.02", "C 2.47 -1.43 0.00", "C 2.47 1.42 0.00", "C 3.69 0.71 0.00", "C 1.23 3.55 0.00", "C 2.46 2.84 0.00", "C 3.69 -0.71 0.00", "C -3.69 0.71 0.00", "C -2.46 -2.84 0.00", "C -1.23 -3.55 0.00", "C -3.69 -0.71 0.00", "C -2.47 -1.42 0.00", "C -2.47 1.43 0.00", "C -1.24 0.71 -0.02", "C -2.46 2.84 0.00", "C 0.00 -2.85 0.00", "C 1.23 -3.55 0.00", "C -1.24 -0.71 -0.03", "C 0.00 -1.43 -0.02"], "top_of_the_path": ["Y -0.43 0.74 0.20", "C -0.41 2.06 2.13", "C 1.39 0.71 -0.93", "C -1.28 3.65 0.68", "C -0.06 3.02 1.12", "C 2.48 -2.87 -0.54", "C 1.30 -0.73 -0.93", "C 2.49 -1.46 -0.63", "C 2.47 1.37 -0.32", "C 3.71 0.67 -0.25", "C 1.21 3.50 0.52", "C 2.41 2.77 0.14", "C 3.71 -0.74 -0.41", "C -3.64 0.70 0.52", "C -2.44 -2.88 -0.25", "C -1.22 -3.59 -0.41", "C -3.61 -0.70 0.14", "C -2.42 -1.45 -0.32", "C -2.59 1.56 1.12", "C -1.58 1.39 2.13", "C -2.52 2.93 0.67", "C 0.02 -2.89 -0.63", "C 1.25 -3.59 -0.54", "C -1.31 -0.85 -0.94", "C -0.02 -1.49 -0.93"]}, "run_times": ["relaxation with r²SCAN+rVV10 in our DFT code (2 atoms): 4 s on 8 vCPUs (AMD EPYC).", "starting structures, relaxed by the learned potential PET-MAD-S 1.6 (72 atoms): 62 s on 4 vCPUs (AMD EPYC).", "r²SCAN+rVV10 relaxations in our DFT code, with searches for lower electronic states, 6 runs (72 to 73 atoms): 69 to 678 s each on 16 vCPUs (AMD EPYC, Intel Xeon).", "a search for resting places and paths, by the learned potential PET-MAD-S 1.6 (73 atoms): 689 s on 8 vCPUs (AMD EPYC).", "r²SCAN+rVV10 climbing elastic band in our DFT code, with a search for lower electronic states at its top (73 atoms): 1,441 s on 16 vCPUs (AMD EPYC).", "single points in our DFT code, with searches for lower electronic states, by r²SCAN+rVV10, rev-vdW-DF2, RPBE, 4 runs (1 to 73 atoms): 76 to 763 s each on 16 vCPUs (AMD EPYC).", "HSE06+rVV10 single point in our DFT code, started from r²SCAN+rVV10's, with searches for lower electronic states, 3 runs (1 to 73 atoms): 22 to 23 s each on one H200.", "single points in our DFT code, with searches for lower electronic states, by r²SCAN+rVV10 (72 atoms): 219 s on 16 vCPUs (AMD EPYC).", "HSE06+rVV10 single point in our DFT code, started from r²SCAN+rVV10's, with searches for lower electronic states (72 atoms): 30 s on one H100.", "r²SCAN+rVV10 relaxation of the solid metal in our DFT code (2 atoms): 37 s on 8 vCPUs (AMD EPYC)."]}